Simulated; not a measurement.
{"formula": "PtSiSb", "space_group": "Pbca", "property": "Mössbauer parameters", "of": {"nucleus": "121Sb"}, "method": {"name": "r²SCAN", "program": "dft", "known_error": "In our tests its isomer shifts missed 16 measured ones by 0.5 mm/s on average, and its quadrupole couplings missed 83 measured ones of various elements, three of them Sb's, by 10% in the median."}, "notes": ["The parameters are for atoms at rest. Velocities are for the γ ray of 37.13 keV. The coupling is eQVzz, for the ground level's tabulated quadrupole moment Q of −543 mb (Stone, IAEA, INDC(NDS)-0833, 2021).", "The isomer shift is against InSb, from the density at the nucleus by a straight line that is fitted to the measured shifts of 16 sites. In our tests that line put InSb itself at +0.47 mm/s, and not at zero. How well it ranks similar crystals hasn't been tested.", "Spin–orbit coupling is left out, which can move the gradients at and beside Pt and Sb. In our tests it moved some heavy elements' by next to nothing, and Bi's in Bi₂Se₃ by over half.", "The remaining notes are on the crystal's structure and ground state.", "The ground state's band edges weren't searched for again with spin–orbit coupling, so its gap with that may be too wide. The ground state's two gaps alone don't show whether spin–orbit coupling has inverted the bands."], "caution": "The crystal's structure or ground state is in some doubt; see the notes after the results.", "structure": {"cell": {"a": 6.358, "b": 6.375, "c": 11.552}, "sites": [["Pt", "8c", 0.0114, 0.1188, 0.1064], ["Si", "8c", 0.1449, 0.7344, 0.5739], ["Sb", "8c", 0.1161, 0.0066, 0.3271]], "relaxed_in": "r²SCAN", "starting_structure": "a measured one from the Crystallography Open Database"}, "values": {"sites": {"Sb": {"isomer_shift_mm_per_s": -0.22, "quadrupole_coupling_mm_per_s": 5.19, "Vzz_1e21_V_per_m2": -11.8, "asymmetry": 0.47, "Vzz_axis": "at 19° to its shortest bond (to Si)"}}}, "ground_state": {"method": "r²SCAN", "program": "dft", "energy_above_hull_meV_per_atom": 0, "magnetic_order": "none"}, "notes_on_the_results": {"notes": ["By Löwdin's projections, Sb's valence shell holds 1.66 s and 3.29 p electrons, of which the p orbital along the axis of Vzz holds 1.10 electrons, and the two across it 1.09 each on average. These counts move charge from anions to cations, so they compare only between sites with like neighbours, and to about 0.03 electron. In our tests an imbalance of under 0.2 electron followed the gradient poorly. In a few test crystals an s electron was worth about −19 mm/s of shift, and a p electron +1.", "The remaining notes are on the crystal's structure and ground state.", "Without spin–orbit coupling, a narrow gap in r²SCAN of a compound of Sb, Te, Hg or Tl can be too wide as well as too narrow."]}, "run_times": {"this_property": ["r²SCAN single point with electric field gradients (24 atoms, 90 k-points): 9 s on 16 vCPUs (AMD EPYC).", "r²SCAN single point (24 atoms, 90 k-points): 16 s on 16 vCPUs (AMD EPYC).", "Together these used 6.7 vCPU-minutes."]}}